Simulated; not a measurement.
{"formula": "La(CN2)Cl", "space_group": "P2_1/m", "property": "orbital make-up of the electronic states", "method": {"name": "r²SCAN, with Löwdin's projections of the states", "program": "our DFT code", "known_error": "In our tests on 61 crystals, our DFT code and VASP agreed within 0.05 eV on a centre and 1 point on a share nine times in ten, but another choice of orbitals often changes a share by 10 to 60% of itself, and typically moves a centre by 0.1 eV, or by 0.3 for an early metal's d and 0.7 for a metal's p."}, "notes": ["Our DFT code projects the states on free atoms' orbitals, made orthogonal by Löwdin's method, and our own script averages over energy, so counts and shares are approximate.", "A shell's centre is the mean energy of the middle 80% of its filled states, over all its element's atoms, and its marks are the means around their 10% and 90% points. Its count includes its share of the bonds, so a formally empty shell has one too.", "What a shell has below the lowest energy that is counted, as in the 2s bands of N, O and F, is left out, so its count can be short.", "Energies are from the valence-band top, and states are counted down to −12 eV. A shell may have gaps between its marks, so its centre is a mean and needn't be a level. Weight in a distant band can pull a mark far out, and the centre too.", "The shares of the highest filled and the lowest empty state are means over any states that are degenerate with them. Those within 0.3 eV can differ, since a flatter band nearby can outweigh that state.", "The rest of the states lies in shells that aren't named, such as most elements' outer s, or in no orbital, as between the atoms. Most metals' empty p shells aren't projected on, so their neighbours' counts and shares take in part of that weight.", "The d shell of La is wide enough to take in part of the neighbours' states, so its weight in the filled states can be too high.", "The f shell of La is empty in the free atom, so its count is mixed in from other states, and its weight in the filled states depends much on the projection.", "r²SCAN puts the empty f levels of La too low, so their share of the lowest empty states can be too high.", "The remaining notes are on the crystal's structure and ground state.", "The gap in r²SCAN is typically 20 to 30% too narrow, by our tests."], "values": {"filled_shells": {"La 5d": {"electrons_per_atom": 1.2, "centre_eV": -3.26, "lower_mark_eV": -5.6, "upper_mark_eV": -0.7}, "La 4f": {"electrons_per_atom": 0.2, "centre_eV": -1.97, "lower_mark_eV": -4.8, "upper_mark_eV": -0.2}, "C 2p": {"electrons_per_atom": 1.9, "centre_eV": -4.52, "lower_mark_eV": -5.3, "upper_mark_eV": -3.2}, "N 2p": {"electrons_per_atom": 3.8, "centre_eV": -2.82, "lower_mark_eV": -5.5, "upper_mark_eV": -0.3}, "Cl 3p": {"electrons_per_atom": 5.4, "centre_eV": -2.45, "lower_mark_eV": -3.7, "upper_mark_eV": -1.5}}, "shares_within_0.3_eV_of_the_valence_band_top_percent": {"N 2p": 87, "Cl 3p": 4, "La 4f": 3, "La 5d": 3, "the rest": 3}, "shares_within_0.3_eV_of_the_conduction_band_bottom_percent": {"La 4f": 76, "La 5d": 15, "C 2p": 4, "N 2p": 2, "the rest": 2}, "shares_of_the_highest_filled_state_percent": {"N 2p": 88, "Cl 3p": 5, "La 4f": 3, "La 5d": 1, "the rest": 3}, "shares_of_the_lowest_empty_state_percent": {"La 4f": 46, "La 5d": 40, "C 2p": 3, "N 2p": 3, "the rest": 7}}, "structure": {"cell": {"a": 5.338, "b": 4.035, "c": 7.589, "beta": 100.43}, "sites": [["La", "2e", 0.1781, 0.25, 0.236], ["C", "2e", 0.3466, 0.25, 0.8588], ["N", "2e", 0.1225, 0.25, 0.881], ["N", "2e", 0.5676, 0.25, 0.841], ["Cl", "2e", 0.7445, 0.25, 0.4567]], "relaxed_in": "r²SCAN", "starting_structure": "a measured one from the Crystallography Open Database"}, "ground_state": {"method": "r²SCAN", "program": "our DFT code", "energy_above_hull_meV_per_atom": 0, "magnetic_order": "none"}, "run_times": {"this_property": ["Our DFT code, r²SCAN single point with density of states (10 atoms, 120 k-points, 1,232-point k-mesh for the density of states): 21 s on 16 vCPUs (AMD EPYC)."]}}